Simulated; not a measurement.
{"formula": "In3SbS6", "space_group": "P2_1/m", "property": "orbital make-up of the electronic states", "method": {"name": "r²SCAN+rVV10, with Löwdin's projections of the states", "program": "our DFT code", "known_error": "In our tests on 61 crystals, our DFT code and VASP agreed within 0.05 eV on a centre and 1 point on a share nine times in ten, but another choice of orbitals often changes a share by 10 to 60% of itself, and typically moves a centre by 0.1 eV, or by 0.3 for an early metal's d and 0.7 for a metal's p."}, "notes": ["Our DFT code projects the states on free atoms' orbitals, made orthogonal by Löwdin's method, and our own script averages over energy, so counts and shares are approximate.", "A shell's centre is the mean energy of the middle 80% of its filled states, over all its element's atoms, and its marks are the means around their 10% and 90% points. Its count includes its share of the bonds, so a formally empty shell has one too.", "Energies are from the valence-band top, and states are counted down to −17 eV. A shell may have gaps between its marks, so its centre is a mean and needn't be a level. Weight in a distant band can pull a mark far out, and the centre too.", "The shares of the highest filled and the lowest empty state are means over any states that are degenerate with them. Those within 0.3 eV can differ, since a flatter band nearby can outweigh that state.", "The rest of the states lies in shells that aren't named, such as most elements' outer s, or in no orbital, as between the atoms.", "These states are calculated without spin–orbit coupling, which would split In 5p and Sb 5p.", "The remaining notes are on the crystal's structure and ground state.", "The gap in r²SCAN+rVV10 is typically 20 to 30% too narrow, by our tests."], "structure": {"cell": {"a": 10.661, "b": 3.86, "c": 12.473, "beta": 116.46}, "sites": [["In", "2e", 0.0291, 0.25, 0.1329], ["In", "2e", 0.221, 0.25, 0.7122], ["In", "2e", 0.6214, 0.25, 0.4693], ["Sb", "2e", 0.4109, 0.25, 0.0914], ["S", "2e", 0.014, 0.25, 0.7531], ["S", "2e", 0.3506, 0.25, 0.3914], ["S", "2e", 0.4747, 0.25, 0.7447], ["S", "2e", 0.6462, 0.25, 0.0893], ["S", "2e", 0.8346, 0.25, 0.4343], ["S", "2e", 0.8372, 0.25, 0.9185]], "relaxed_in": "r²SCAN+rVV10", "starting_structure": "a calculated one from the Alexandria database"}, "values": {"filled_shells": {"In 5s": {"electrons_per_atom": 0.9, "centre_eV": -5.94, "lower_mark_eV": -12.7, "upper_mark_eV": -3.4}, "In 5p": {"electrons_per_atom": 1.5, "centre_eV": null, "lower_mark_eV": null, "upper_mark_eV": -1.6}, "Sb 5s": {"electrons_per_atom": 1.9, "centre_eV": -7.78, "lower_mark_eV": -12.7, "upper_mark_eV": -0.8}, "Sb 5p": {"electrons_per_atom": 2.3, "centre_eV": null, "lower_mark_eV": null, "upper_mark_eV": -1.6}, "S 3p": {"electrons_per_atom": 4.6, "centre_eV": -2.36, "lower_mark_eV": -5.3, "upper_mark_eV": -0.6}}, "shares_within_0.3_eV_of_the_valence_band_top_percent": {"S 3p": 82, "Sb 5s": 11, "Sb 5p": 3, "In 5p": 1, "the rest": 3}, "shares_within_0.3_eV_of_the_conduction_band_bottom_percent": {"S 3p": 30, "In 5s": 27, "Sb 5p": 23, "In 5p": 9, "Sb 5s": 1, "the rest": 12}, "shares_of_the_highest_filled_state_percent": {"S 3p": 80, "Sb 5s": 11, "Sb 5p": 4, "In 5p": 1, "the rest": 3}, "shares_of_the_lowest_empty_state_percent": {"In 5s": 31, "S 3p": 24, "Sb 5p": 18, "In 5p": 8, "Sb 5s": 2, "the rest": 17}}, "ground_state": {"method": "r²SCAN+rVV10", "program": "our DFT code", "energy_above_hull_meV_per_atom": 32, "magnetic_order": "none"}, "notes_on_the_results": {"notes": ["Part of In 5p lies far down, among the s bands, which pull its lower mark down to −13.0 eV, and can pull its centre too, which comes out at −5.93 eV, so neither is given as a value.", "Part of Sb 5p lies far down, among the s bands, which pull its lower mark down to −12.0 eV, and can pull its centre too, which comes out at −4.40 eV, so neither is given as a value."]}, "run_times": {"this_property": ["Our DFT code, r²SCAN+rVV10 single point with density of states (20 atoms, 63 k-points, 420-point k-mesh for the density of states): 44 s on 16 vCPUs (AMD EPYC)."]}}